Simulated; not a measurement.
{"formula": "Ta3Fe20B6", "space_group": "Fm-3m", "property": "magnetocrystalline anisotropy and orbital moments", "method": {"name": "r²SCAN with spin–orbit coupling, by second variation with a local stand-in for r²SCAN's exchange–correlation kernel in the spins' response", "program": "dft", "known_error": "We haven't tested its orbital moments against measurements."}, "notes": ["Orbital moments are means over a site's atoms, within atomic spheres, in second variation, and positive where parallel to the atom's spin.", "The finest k-mesh has 125 points, with 171 empty bands and a smearing of 0.1 eV.", "An element's sites are numbered as they come in the structure.", "The remaining notes are on the crystal's structure and ground state.", "r²SCAN puts the magnetic metals Cr, Fe and Co too low in energy beside many of their compounds, so one that has been made can seem unstable, most of all where that element is among its competing phases.", "r²SCAN can give a metal moments that are too large, or that the real one lacks, and can choose the wrong order."], "values": {"anisotropy_constant_MJ_per_m3": null, "spin_magnetisation_T": 1.61, "orbital_moments_μB": {"spins along a": {"Ta1": -0.023, "Ta2": -0.046, "Fe1": 0.065, "Fe2": 0.064}}}, "structure": {"cell": {"a": 10.751}, "sites": [["Ta", "4a", 0, 0, 0], ["Ta", "8c", 0.25, 0.25, 0.25], ["Fe", "32f", 0.3848, 0.3848, 0.3848], ["Fe", "48h", 0, 0.1743, 0.1743], ["B", "24e", 0.2704, 0, 0]], "relaxed_in": "r²SCAN", "starting_structure": "a calculated one from the Alexandria database"}, "ground_state": {"method": "r²SCAN", "program": "dft", "energy_above_hull_meV_per_atom": 79, "magnetic_order": "ferrimagnetic"}, "notes_on_the_results": {"notes": ["Spin–orbit coupling is added to the collinear state by second variation. In r²SCAN the spin moments within atomic spheres are Ta1 −0.42, Ta2 −0.60, Fe1 2.22, Fe2 2.46, B −0.20 μB.", "The crystal and its order are cubic, so to second order in the coupling no direction is favoured. The fourth-order constant that is left isn't calculated. In a metal it is usually some hundredths of a MJ/m³, but can be much more where an atom has a large orbital moment."]}, "run_times": {"this_property": ["r²SCAN single point with force-theorem magnetic anisotropy (29 atoms, 5×5×5 k-mesh, spin-polarised): 47 s on 16 vCPUs (AMD EPYC)."]}}